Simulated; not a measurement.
{"material": "amorphous Sc₀.₆La₀.₄O₁.₅ on monolayer MoS₂", "family": "amorphous insulators on monolayer channels", "design": {"channel": "MoS2", "host": "Sc", "guest": "La", "share": 0.4, "nitrogen": 0}, "what": "one cell of amorphous Sc₀.₆La₀.₄O₁.₅", "formula": "La16Sc24O60", "method": "Quenched from the melt with the learned potential PET-MAD, which also gave the vibrations, and relaxed with its cell in r²SCAN (our DFT code). The gap with vibrations is from one snapshot, so its difference from the gap at rest is noisy. A gap is at Γ. It passes over one filled level for every 20 anions, and up to as many empty ones that are spread over fewer than ten atoms. The optical permittivity is from r²SCAN in VASP.", "check_against_measurements": {"summary": "This method failed its check, against 20 barriers for holes by photoemission on MoS₂ and WS₂ of one or more layers. A change of insulator was 1.31 eV off (root mean square), where 0.5 was allowed and predicting no change gives 1.28. The values were 1.0 eV off, and the worst, one each of TiO₂ and ZnO, 2.5 eV. Three changes of channel on silica were 0.95 eV off, against 0.57. Six conduction edges by internal photoemission were from 0.4 eV too low to 1.4 eV too high. These figures are from before hydrogen was tethered to the anions in the melt. The channel's gap, which the barrier for electrons subtracts, is unchecked, as are the density, the permittivity and the bonds.", "properties": {}}, "caveats": ["By our own rule, a cell is partly crystallised if its cations' strongest Bragg peak is over half a perfect crystal's. Glassy ones have 0.15 to 0.4 of it, and some lie between.", "The hybrid's gaps of these glasses can miss those of real films by about 2 eV either way. Silica's is 9.9 eV against a measured 8.9 (Afanas'ev and Stesmans, 2000)."], "quench_ps": 13.8, "partly_crystallised": false, "density_g_cm3": 4.858, "optical_permittivity_zz": 4.177, "gap_ev": {"r2scan": 4.235, "hse06": 5.308, "dielectric_dependent_pbe0": 5.959, "dielectric_dependent_pbe0_with_vibrations": 5.622}, "cations": {"La": {"anions_around": 6.812, "median_bond_angstrom": 2.468}, "Sc": {"anions_around": 5.542, "median_bond_angstrom": 2.103}}, "largest_force_left_ev_angstrom": 0.014, "structure_from_learned_potential": {"lattice_angstrom": [[11.485, 0.0, 0.0], [0.0, 11.485, 0.0], [0.0, 0.0, 11.485]], "sites_fractional": [["O", 0.8847, 0.568, 0.5816], ["Sc", 0.6995, 0.553, 0.9021], ["O", 0.0055, 0.9935, 0.3532], ["O", 0.1219, 0.6777, 0.7009], ["Sc", 0.8873, 0.5692, 0.1476], ["Sc", 0.4028, 0.0372, 0.3726], ["O", 0.4523, 0.9272, 0.5074], ["Sc", 0.9808, 0.3302, 0.2978], ["O", 0.3496, 0.6925, 0.5911], ["O", 0.0398, 0.2155, 0.1823], ["La", 0.8414, 0.8096, 0.9518], ["O", 0.1835, 0.2742, 0.6158], ["Sc", 0.1512, 0.5669, 0.2058], ["O", 0.0321, 0.4516, 0.7752], ["O", 0.8225, 0.4113, 0.0665], ["La", 0.4313, 0.7507, 0.4008], ["La", 0.1053, 0.0894, 0.5247], ["Sc", 0.7404, 0.2733, 0.9522], ["O", 0.548, 0.1404, 0.3401], ["La", 0.7286, 0.8061, 0.6475], ["O", 0.8861, 0.6045, 0.8956], ["O", 0.3469, 0.0684, 0.7067], ["Sc", 0.9639, 0.6196, 0.7304], ["La", 0.6807, 0.5478, 0.4348], ["O", 0.5232, 0.8788, 0.2453], ["O", 0.5291, 0.213, 0.554], ["O", 0.7582, 0.6673, 0.0875], ["O", 0.5792, 0.5052, 0.772], ["O", 0.6633, 0.7164, 0.841], ["Sc", 0.4726, 0.2981, 0.3976], ["Sc", 0.8441, 0.0669, 0.7634], ["O", 0.7078, 0.2129, 0.1132], ["La", 0.2433, 0.2359, 0.1558], ["O", 0.4434, 0.811, 0.7828], ["O", 0.0033, 0.6672, 0.2447], ["O", 0.7982, 0.727, 0.4072], ["O", 0.0281, 0.7695, 0.4672], ["O", 0.3697, 0.3869, 0.5204], ["O", 0.2846, 0.5921, 0.1026], ["Sc", 0.3799, 0.9122, 0.1373], ["Sc", 0.4834, 0.649, 0.7112], ["La", 0.9233, 0.3598, 0.6116], ["La", 0.4486, 0.4895, 0.1679], ["O", 0.3061, 0.901, 0.3101], ["O", 0.8003, 0.1942, 0.6583], ["O", 0.1337, 0.4167, 0.2847], ["Sc", 0.8603, 0.8964, 0.3962], ["O", 0.8553, 0.4822, 0.3014], ["Sc", 0.131, 0.9666, 0.9815], ["Sc", 0.3576, 0.9034, 0.6498], ["O", 0.0372, 0.5137, 0.0694], ["O", 0.381, 0.0815, 0.1895], ["O", 0.2102, 0.1156, 0.9889], ["O", 0.032, 0.277, 0.4508], ["O", 0.8266, 0.2405, 0.3087], ["O", 0.0052, 0.0256, 0.6974], ["O", 0.2232, 0.8583, 0.0831], ["Sc", 0.2114, 0.3685, 0.4408], ["La", 0.7163, 0.1403, 0.4585], ["O", 0.2973, 0.1599, 0.4398], ["O", 0.7364, 0.3773, 0.527], ["O", 0.5879, 0.6732, 0.5687], ["La", 0.3867, 0.148, 0.8933], ["O", 0.7948, 0.9633, 0.5382], ["O", 0.1385, 0.5113, 0.5219], ["Sc", 0.4624, 0.4181, 0.8923], ["O", 0.3631, 0.56, 0.827], ["La", 0.1209, 0.8437, 0.2757], ["Sc", 0.949, 0.4471, 0.931], ["O", 0.3695, 0.3343, 0.0196], ["Sc", 0.0744, 0.8609, 0.7067], ["O", 0.8527, 0.1447, 0.9201], ["O", 0.9809, 0.9273, 0.0614], ["O", 0.4728, 0.7623, 0.0386], ["Sc", 0.183, 0.687, 0.5281], ["O", 0.351, 0.3532, 0.2878], ["O", 0.6825, 0.8883, 0.0479], ["La", 0.2926, 0.7144, 0.9378], ["O", 0.5546, 0.637, 0.2781], ["Sc", 0.9426, 0.6329, 0.4183], ["O", 0.232, 0.6731, 0.3501], ["O", 0.9121, 0.7897, 0.7453], ["O", 0.1704, 0.869, 0.8481], ["O", 0.7924, 0.3991, 0.8337], ["O", 0.5817, 0.2567, 0.8828], ["Sc", 0.6101, 0.7539, 0.1507], ["La", 0.2304, 0.4578, 0.7026], ["Sc", 0.5677, 0.8659, 0.9061], ["La", 0.5968, 0.0556, 0.1565], ["O", 0.7162, 0.9439, 0.8013], ["La", 0.626, 0.3248, 0.6901], ["O", 0.3879, 0.3175, 0.7595], ["O", 0.1953, 0.8936, 0.5809], ["O", 0.5935, 0.3948, 0.3084], ["O", 0.4713, 0.9905, 0.9885], ["Sc", 0.7346, 0.3504, 0.2153], ["La", 0.8948, 0.0896, 0.156], ["O", 0.7651, 0.9971, 0.2913], ["Sc", 0.3566, 0.2189, 0.6126], ["O", 0.5779, 0.4859, 0.0106]]}, "structure_after_r2scan": {"lattice_angstrom": [[11.531, 0.605, -0.025], [0.605, 11.286, 0.297], [-0.025, 0.297, 11.233]], "sites_fractional": [["O", 0.8756, 0.5711, 0.6292], ["Sc", 0.711, 0.5234, 0.8937], ["O", 0.0118, 0.955, 0.3436], ["O", 0.1401, 0.6811, 0.7471], ["Sc", 0.916, 0.5797, 0.1854], ["Sc", 0.4078, 0.0454, 0.3382], ["O", 0.4521, 0.9383, 0.4963], ["Sc", 0.9547, 0.3276, 0.3157], ["O", 0.3476, 0.6326, 0.6157], ["O", 0.0495, 0.1807, 0.2511], ["La", 0.8421, 0.826, 0.9632], ["O", 0.1912, 0.2902, 0.6393], ["Sc", 0.1857, 0.5468, 0.2254], ["O", 0.0526, 0.4538, 0.8059], ["O", 0.8681, 0.4158, 0.1286], ["La", 0.4279, 0.7549, 0.4162], ["La", 0.1112, 0.0764, 0.4583], ["Sc", 0.783, 0.2016, 0.9023], ["O", 0.5266, 0.1748, 0.2859], ["La", 0.7242, 0.7713, 0.6462], ["O", 0.8782, 0.5984, 0.909], ["O", 0.3408, 0.0768, 0.6859], ["Sc", 0.9775, 0.6242, 0.7561], ["La", 0.6902, 0.5413, 0.4295], ["O", 0.5225, 0.9335, 0.2364], ["O", 0.521, 0.2238, 0.5144], ["O", 0.7885, 0.7041, 0.1356], ["O", 0.5949, 0.4721, 0.7755], ["O", 0.639, 0.6887, 0.8372], ["Sc", 0.4483, 0.3323, 0.3529], ["Sc", 0.841, 0.0089, 0.7165], ["O", 0.7433, 0.196, 0.081], ["La", 0.2163, 0.2563, 0.1573], ["O", 0.4276, 0.8056, 0.782], ["O", 0.0313, 0.6557, 0.2845], ["O", 0.8018, 0.7288, 0.4397], ["O", 0.0187, 0.7641, 0.525], ["O", 0.3409, 0.3925, 0.488], ["O", 0.2669, 0.6581, 0.1117], ["Sc", 0.3767, 0.922, 0.1176], ["Sc", 0.4901, 0.6307, 0.731], ["La", 0.9243, 0.3458, 0.6572], ["La", 0.4652, 0.5667, 0.1403], ["O", 0.3039, 0.9078, 0.2959], ["O", 0.7963, 0.1844, 0.716], ["O", 0.1149, 0.3997, 0.2989], ["Sc", 0.8771, 0.882, 0.4287], ["O", 0.8774, 0.5017, 0.3514], ["Sc", 0.0772, 0.0019, 0.9541], ["Sc", 0.3591, 0.9153, 0.6442], ["O", 0.0671, 0.5167, 0.0841], ["O", 0.3491, 0.096, 0.1623], ["O", 0.1269, 0.1656, 0.9796], ["O", 0.0141, 0.2766, 0.4804], ["O", 0.8062, 0.2433, 0.3029], ["O", 0.9925, 0.018, 0.6188], ["O", 0.2221, 0.9045, 0.0458], ["Sc", 0.1709, 0.3702, 0.4693], ["La", 0.6886, 0.1289, 0.4203], ["O", 0.2883, 0.1792, 0.4103], ["O", 0.7475, 0.3732, 0.5491], ["O", 0.5781, 0.6662, 0.5718], ["La", 0.3048, 0.1498, 0.8704], ["O", 0.7735, 0.962, 0.5531], ["O", 0.1112, 0.5276, 0.5398], ["Sc", 0.4843, 0.3794, 0.9025], ["O", 0.3844, 0.5486, 0.8699], ["La", 0.1384, 0.8248, 0.2295], ["Sc", 0.9705, 0.442, 0.9644], ["O", 0.3841, 0.2805, 0.9995], ["Sc", 0.0736, 0.8613, 0.6798], ["O", 0.8965, 0.0438, 0.8986], ["O", 0.9909, 0.9003, 0.0785], ["O", 0.4924, 0.772, 0.0563], ["Sc", 0.194, 0.6844, 0.5297], ["O", 0.3391, 0.4235, 0.2247], ["O", 0.6691, 0.9171, 0.035], ["La", 0.2663, 0.7412, 0.9121], ["O", 0.5619, 0.6712, 0.2849], ["Sc", 0.9564, 0.6175, 0.46], ["O", 0.254, 0.6662, 0.3643], ["O", 0.9172, 0.8114, 0.7562], ["O", 0.1569, 0.9224, 0.8185], ["O", 0.8345, 0.3662, 0.8734], ["O", 0.6086, 0.2296, 0.8852], ["Sc", 0.6332, 0.8032, 0.1764], ["La", 0.2465, 0.4698, 0.7228], ["Sc", 0.5598, 0.8617, 0.8983], ["La", 0.5539, 0.1149, 0.0807], ["O", 0.695, 0.9208, 0.7909], ["La", 0.6153, 0.2956, 0.6746], ["O", 0.4062, 0.3113, 0.7479], ["O", 0.2168, 0.8689, 0.563], ["O", 0.5876, 0.4176, 0.2895], ["O", 0.4427, 0.0003, 0.9549], ["Sc", 0.7177, 0.3493, 0.1671], ["La", 0.9011, 0.072, 0.1826], ["O", 0.7747, 0.9804, 0.3026], ["Sc", 0.3577, 0.2261, 0.5863], ["O", 0.6113, 0.4512, 0.0265]]}, "run_times": ["r²SCAN and HSE06 on the channel in our DFT code, 2 runs (3 to 12 atoms): 8 to 30 s each on 16 vCPUs (AMD EPYC, Intel Xeon).", "melt, quench and vibrations of the glass with PET-MAD, 6 runs (100 atoms): 1,692 to 2,012 s each on 4 vCPUs (AMD EPYC).", "r²SCAN relaxation of the glass in our DFT code, 6 runs (100 atoms): 200 to 399 s each on 16 vCPUs (AMD EPYC, Intel Xeon).", "levels of the glass in our DFT code, once with HSE06 and twice with dielectric-dependent PBE0, 6 runs (100 atoms): 235 to 506 s each on 16 vCPUs (AMD EPYC, Intel Xeon).", "melt and quench of the film with PET-MAD, 16 runs (122 atoms): 839 to 2,504 s each on 4 vCPUs (AMD EPYC, Intel Xeon).", "relaxation of the sheet on the film with PET-MAD and D3, 16 runs (158 atoms): 248 to 758 s each on 4 vCPUs (AMD EPYC, Intel Xeon).", "r²SCAN+rVV10 relaxation of the stack in our DFT code, 15 runs (158 atoms): 78 to 184 s each on 16 vCPUs (AMD EPYC, Intel Xeon).", "r²SCAN+rVV10 relaxation of the stack in our DFT code, with no result as it stopped with an error, 2 runs: 358 to 585 s each on 16 vCPUs (AMD EPYC)."]}